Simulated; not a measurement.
{"formula": "Y2Si", "space_group": "C2/m", "property": "Bader charges", "method": {"name": "r²SCAN, with Bader's analysis of the density", "program": "our DFT code", "known_error": "In our tests on over 100 crystals, our DFT code's and VASP's mean charges of an element differed by 0.01 e in the median, and by about 0.3 e at most, in perchlorates, where our DFT code's match a calculation with all the electrons."}, "notes": ["Sites are numbered by element in the order of the structure's list, and are given only where an element's atoms differ by 0.05 e or more.", "A Bader charge is not an oxidation state: in a salt it's usually smaller, and in an alloy it also counts how the atoms share the space.", "Our own script averages the atoms' charges, and gives any maximum of the density on a bond between two like atoms of a non-metal or metalloid to those atoms."], "caution": "Some of these results are doubtful; see the notes after them.", "structure": {"cell": {"a": 11.248, "b": 4.177, "c": 8.12, "beta": 125.82}, "sites": [["Y", "4i", 0.0803, 0, 0.3566], ["Y", "4i", 0.3256, 0, 0.9255], ["Si", "4i", 0.3746, 0, 0.3444]], "relaxed_in": "r²SCAN", "starting_structure": "a calculated one from the Alexandria database"}, "values": {"mean_charges_e": null}, "ground_state": {"method": "r²SCAN", "program": "our DFT code", "energy_above_hull_meV_per_atom": 100, "magnetic_order": "antiferromagnetic"}, "notes_on_the_results": {"notes": ["A run for this analysis departs from the ground state's: a moment differs by 0.16 μB. So one of the two isn't converged, or they are in different states. For that reason its figures, which follow, don't count as the crystal's values.", "Bader charges, in e, as each element's mean: Y +1.00 and Si −1.99.", "Where an element's atoms differ, their charges by site are: Y1 +1.30 and Y2 +0.70.", "The atoms' regions have mean volumes, in Å³, of: Y 23.0 and Si 31.3.", "The remaining notes are on the crystal's structure and ground state.", "Only some starts reach its moments, and DFT often gives such a metal moments that the real one lacks, so this one's may not be real."]}, "run_times": {"this_property": ["Our DFT code, r²SCAN single point with Bader charges, 2 runs (6 atoms, 576 k-points, spin-polarised): 91 s to 1.8 min each on 16 vCPUs (AMD EPYC)."]}}